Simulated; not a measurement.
{"subject": "Diffusion of one Co adatom on one layer of pseudomorphic Ni on Cu(111)", "series": ["Adatoms on one layer of pseudomorphic Ni on Cu(111), in which the adatom changes", "Co adatoms on Cu(111), with a pseudomorphic cap beneath them, in which the cap changes"], "substrate": "The cell has Cu₄₈Ni₁₆ and one adatom, in 10.08 × 10.08 Å at 60°, and is 21.7 Å high. It was cut from the fcc crystal (a = 3.564 Å in PBEsol), with close-packed rows along x, and its lowest 32 atoms are held. The added element's arrangement is a chosen model, begun on the sites that continue the metal's own stacking, and wasn't compared with others, such as mixed, clustered or misfitted ones. In PBEsol the slab's moments of over 0.3 μB are all parallel. The clean slab was relaxed in each semilocal method, also from one random shake, which found nothing lower by over 0.02 eV. No other reconstruction was tried, whatever the real face does.", "method": {"PBEsol": "Plane-wave PAW in the DFT code, with a cutoff of 420 eV (the middle of a smooth one), 3 × 3 k-points centred on Γ, Gaussian smearing of 0.15 eV extrapolated to zero, and a dipole correction. Spin is collinear, with a free moment. Each site and saddle is converged to 0.03 eV/Å on DFT's own forces, and each saddle's DFT curvature along its path is negative or nearly zero, unless a doubt says otherwise. Forces had an SCF tolerance of 1e-6 eV an atom, which is looser than the default. Each energy had the default, and the program's search for lower electronic states. In a magnetic slab that search keeps the order of the slab's moments.", "r²SCAN+rVV10": "Converged in the same way at its own lattice constant (-0.1%), with a cutoff of 510 eV. PBEsol's points didn't give its barriers, so it had a search of its own, from those paths.", "RPBE": "Converged in the same way at its own lattice constant (+3.1%), with a cutoff of 420 eV. Its points began at PBEsol's, and it had no search of its own for other sites or paths.", "search": "The learned potential PET-OMat-S v1.0.0 and then PET-MAD-S v1.6.0, corrected to this case's 9 PBEsol points, proposed the structures. From 6 unlike places it found 2 sites and traced 2 paths between sites, and 4 exchanges with one surface atom, of which DFT followed the lowest if it came within about 0.6 eV of the hops. Every energy here is DFT's, but which sites a saddle joins, and the stability of each point in other directions, rest on that corrected potential. An exchange that DFT didn't follow can still end far below the adatom's lowest site.", "left_out": "The energies have no zero-point or thermal part, and no spin–orbit coupling. The cell is neutral, and the surface has no defects but those named."}, "known_errors": ["No measurement on a strained, capped, alloyed or partly covered metal was compared. Against 87 measured barriers on flat faces, mostly of metals, r²SCAN+rVV10's median error is 26% (0.08 eV), more often too high than too low, which misses our mark of 20%. Between cases that share an adatom or a substrate and differ by over 0.1 eV, it has the right order in 169 of 186 pairs, with a mean error of 47% of the mean difference. The measurements have errors too, and those of different laboratories sometimes differ severalfold. On the 67 that all three have, the median errors are 25% in r²SCAN+rVV10, 26% in PBEsol and 19% in RPBE.", "Against 26 measured adsorption energies of metal atoms, nearly all on metals, r²SCAN+rVV10's median error is 26% (0.53 eV; always guessing the measured median gives 15%), and it binds too strongly in 21. That misses our mark of 10%.", "A harder search from other starts, begun on another potential, was made for 24 random cases of this sort. It changed none of 31 barriers by over 0.03 eV, and 2 more had a value in only one of the searches. Rearranged structures are only met by chance, and it met one over 0.1 eV below the usual search's lowest in 1 of those cases. In one its lowest site was 1.6 eV (20%) higher.", "In 15 random cases on flat metals, two more layers with a finer k-mesh and more vacuum changed barriers by a mean of 0.01 eV (2% of their mean size) and at most 0.03 eV, and adsorption energies by a mean of 0.04 eV (1% or less of their mean size) and at most 0.14 eV. In 1 case the larger cell gave no barrier. In one more the two cells' lowest sites were unlike structures, 2.8 eV apart.", "In 11 random cases on flat metals, a wider cell changed barriers by a mean of 0.01 eV (3% of their mean size) and at most 0.07 eV, and adsorption energies by a mean of 0.04 eV (1% of their mean size) and at most 0.11 eV. In one more the two cells' lowest sites were unlike structures, 1.1 eV apart."], "meanings": "An adsorption energy is from the clean slab and the free atom, and is negative where the atom binds. A barrier for hopping is the highest saddle on the lowest route that was found from the adatom's lowest site to a copy of it, less that site's energy. A structure counts as rearranged, and not as a site, if an atom of the slab has left its place, or if the adatom lies over 2 Å below where it would touch the slab from above (by covalent radii).", "energies_eV": {"barrier for hopping, in the easiest direction": {"PBEsol": 0.132, "RPBE": 0.111}, "adsorption energy": {"PBEsol": -4.537, "r²SCAN+rVV10": -3.727, "RPBE": -3.288}}, "not_found": ["r²SCAN+rVV10 has no barrier for hopping in the easiest direction, as it didn't converge on a saddle at the top of the path."], "agreement_between_methods": ["The barrier for hopping spans 0.021 eV among these 2 methods, or 17% of their mean size.", "The adsorption energy spans 1.249 eV among these 3 methods, or 32% of their mean size.", "They agree on the sign of each energy that more than one of them gives."], "rates_per_second": {"about": "At 25, 100, 250 and 400 °C, for crossing one copy of that saddle from the site that its barrier counts from, by transition-state theory with no tunnelling or recrossing. Every method takes PBEsol's prefactors, which treat the adatom alone, on a held slab, as a quantum harmonic oscillator. The prefactors haven't been checked against measurements, and an error of 0.1 eV in a barrier changes a rate 49-fold at 25 °C and 5.6-fold at 400 °C.", "hopping, in the easiest direction": {"prefactor": "3.5e12, 3.5e12, 3.5e12, 3.5e12 (from vibrations of 4.4, 4.4 and 7.0 THz at the site, and 5.4 and 6.9 THz across the saddle)", "note": "The barrier is under 3 kT from 250 °C in PBEsol and RPBE. The motion is then no longer by separate hops, and the rate is only a scale.", "PBEsol": "2.1e10, 5.8e10, 1.9e11, 3.6e11", "RPBE": "4.7e10, 1.1e11, 3.0e11, 5.2e11", "fastest_over_slowest": "2.3, 1.9, 1.6, 1.4"}}, "routes_in_PBEsol": {"barrier for hopping, in the easiest direction": "Routes of this height span the whole plane. On the corrected potential one of them has 2 moves, of 1.5 and 1.5 Å, and advances by (2.5, 0.0) Å."}, "sites_and_saddles_in_PBEsol": {"lowest site": {"place": "an hcp hollow (above an atom of the second layer)", "nearest_neighbours_A": "3 Ni at 2.19", "height_over_the_clean_slab's_outermost_atom_A": 1.53, "most_displaced_atom_of_the_slab": "Ni, by 0.13 Å", "adatom's_Bader_charge_e": 0.2, "adatom's_Hirshfeld_moment_muB_along_the_top_layer's": 2.18, "change_in_the_work_function_eV": -0.48, "atoms_around_the_adatom_A": "Co 0.00 0.00 0.00; Ni -1.37 0.79 -1.51; Ni 0.00 -1.59 -1.51; Ni 1.37 0.79 -1.51; Ni 0.00 2.91 -1.52; Ni -2.52 -1.46 -1.52; Ni 2.53 -1.46 -1.52; Cu 0.00 0.00 -3.47; Ni -3.80 0.73 -1.53; Ni -2.53 2.92 -1.53; Ni 2.53 2.92 -1.53; Ni -1.27 -3.65 -1.53; Ni 3.80 0.73 -1.53; Ni 1.27 -3.65 -1.53"}, "saddle of the hop": {"energy_over_the_lowest_site_eV": 0.132, "place": "0.2 Å from a bridge", "nearest_neighbours_A": "2 Ni at 2.15, 1 Ni at 2.41", "height_over_the_clean_slab's_outermost_atom_A": 1.53, "most_displaced_atom_of_the_slab": "Ni, by 0.20 Å", "adatom's_Bader_charge_e": 0.19, "adatom's_Hirshfeld_moment_muB_along_the_top_layer's": 2.19, "change_in_the_work_function_eV": -0.47, "adatom's_rough_share_of_the_motion_along_the_path": 0.84, "atoms_around_the_adatom_A": "Co 0.00 0.00 0.00; Ni -1.46 -0.19 -1.56; Ni 1.46 -0.19 -1.56; Ni 0.00 1.94 -1.43; Ni 0.00 -2.29 -1.43; Ni -2.55 2.02 -1.52; Ni 2.55 2.02 -1.52; Cu 0.00 -0.90 -3.49; Ni -2.55 -2.38 -1.54; Ni 2.55 -2.38 -1.53; Cu -1.26 1.28 -3.52; Cu 1.26 1.28 -3.52; Ni -3.82 -0.20 -1.54; Ni 3.83 -0.20 -1.54"}, "other site 1": {"energy_over_the_lowest_site_eV": 0.083, "place": "an fcc hollow (above no atom of the second layer)", "nearest_neighbours_A": "2 Ni at 2.19, 1 Ni at 2.20", "height_over_the_clean_slab's_outermost_atom_A": 1.57, "most_displaced_atom_of_the_slab": "Ni, by 0.11 Å", "adatom's_Bader_charge_e": 0.2, "adatom's_Hirshfeld_moment_muB_along_the_top_layer's": 2.19, "change_in_the_work_function_eV": -0.5, "atoms_around_the_adatom_A": "Co 0.00 0.00 0.00; Ni 0.00 1.56 -1.54; Ni 1.35 -0.78 -1.54; Ni -1.35 -0.78 -1.54; Ni -2.53 1.46 -1.55; Ni 2.53 1.46 -1.55; Ni 0.00 -2.92 -1.55; Cu 1.26 0.73 -3.54; Cu -1.26 0.73 -3.54; Cu 0.00 -1.46 -3.54; Ni -1.26 3.65 -1.58; Ni 1.26 3.65 -1.58; Ni -3.79 -0.73 -1.58; Ni 3.79 -0.73 -1.58; Ni -2.53 -2.92 -1.58; Ni 2.53 -2.92 -1.58"}}, "in_the_other_searches": {"r²SCAN+rVV10": {"lowest site": {"place": "an hcp hollow (above an atom of the second layer)", "nearest_neighbours_A": "3 Ni at 2.26", "size_of_the_adatom's_moment_muB": 2.33}}}, "clean_surface": {"work_function_eV": {"PBEsol": 5.26, "r²SCAN+rVV10": 4.92, "RPBE": 4.87}, "top_layer's_d_band_centre_from_the_Fermi_level_eV": {"PBEsol": {"Ni": -1.15}}, "largest_Hirshfeld_moment_of_an_atom_muB": {"PBEsol": 0.54, "r²SCAN+rVV10": 0.78, "RPBE": 0.6}}, "free_atom": {"moment_muB": {"PBEsol": 3.0, "r²SCAN+rVV10": 3.0, "RPBE": 3.0}}, "run_times": ["r²SCAN+rVV10 relaxation of a bulk metal in the DFT code (1 atoms): 8 s on 8 vCPUs (AMD EPYC).", "r²SCAN+rVV10 relaxation of a clean slab (64 atoms): 372 s on 16 vCPUs (AMD EPYC).", "PBEsol relaxation of a bulk metal in the DFT code (1 atoms): 7 s on 8 vCPUs (AMD EPYC).", "PBEsol relaxation of a clean slab, 2 runs (64 atoms): 30 to 168 s each on 16 vCPUs (AMD EPYC).", "search for sites and paths on the learned potential PET-OMat-S v1.0.0 (65 atoms): 132 s on 8 vCPUs (AMD EPYC).", "PBEsol single points that steer the search in the DFT code, 2 runs (65 atoms): 503 to 1,476 s each on 16 vCPUs (AMD EPYC, Intel Xeon).", "search for sites and paths on the learned potential PET-MAD-S v1.6.0, corrected to the DFT points so far, 6 runs (65 atoms): 111 to 348 s each on 8 vCPUs (AMD EPYC).", "PBEsol points that settle a minimum, and its search for lower states, in the DFT code, 2 runs (65 atoms): 284 to 537 s each on 16 vCPUs (AMD EPYC, Intel Xeon).", "PBEsol points that settle a saddle, and its search for lower states, in the DFT code (65 atoms): 665 s on 16 vCPUs (Intel Xeon 6975P-C).", "PBEsol single point of a clean slab, with the search for lower states, in the DFT code (64 atoms): 173 s on 16 vCPUs (AMD EPYC).", "PBEsol states of a free atom in the DFT code (1 atoms): 26 s on 8 vCPUs (AMD EPYC).", "PBEsol single points for the adatom's vibrations in the DFT code, 2 runs (65 atoms): 372 to 574 s each on 16 vCPUs (Intel Xeon, Intel Xeon 6975P-C).", "r²SCAN+rVV10 single point of a clean slab, with the search for lower states, in the DFT code (64 atoms): 306 s on 16 vCPUs (AMD EPYC).", "r²SCAN+rVV10 states of a free atom in the DFT code (1 atoms): 152 s on 8 vCPUs (AMD EPYC).", "r²SCAN+rVV10 points that settle a minimum, and its search for lower states, in the DFT code, 2 runs (65 atoms): 1,828 to 3,353 s each on 16 vCPUs (Intel Xeon).", "r²SCAN+rVV10 points that settle a saddle, and its search for lower states, in the DFT code, 3 runs (65 atoms): 7,254 to 11,138 s each on 16 vCPUs (Intel Xeon).", "r²SCAN+rVV10 single points that steer the search in the DFT code (65 atoms): 1,346 s on 16 vCPUs (Intel Xeon).", "RPBE relaxation of a bulk metal in the DFT code (1 atoms): 6 s on 8 vCPUs (AMD EPYC).", "RPBE relaxation of a clean slab, 2 runs (64 atoms): 29 to 174 s each on 16 vCPUs (AMD EPYC).", "RPBE single point of a clean slab, with the search for lower states, in the DFT code (64 atoms): 158 s on 16 vCPUs (AMD EPYC).", "RPBE states of a free atom in the DFT code (1 atoms): 30 s on 8 vCPUs (AMD EPYC).", "RPBE points that settle a minimum, and its search for lower states, in the DFT code, 2 runs (65 atoms): 463 to 702 s each on 16 vCPUs (Intel Xeon 6975P-C).", "RPBE points that settle a saddle, and its search for lower states, in the DFT code (65 atoms): 1,053 s on 16 vCPUs (Intel Xeon)."]}